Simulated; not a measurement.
{"formula": "MgPaSbO6", "space_group": "P-31c", "property": "relaxed structure and formation energy", "method": {"name": "r²SCAN", "program": "dft", "known_error": "On compounds of Pa to Cm in our tests, with or without rVV10, it missed over 50 measured formation enthalpies by 0.07 to 0.08 eV per atom and 147 volumes by 2.2% on average. Its competing phases and elements may have used any of our builds. Put on one zero, their energies agreed within 0.13 meV per atom in nine of ten, but about one magnetic run in fifty ended in another state."}, "notes": ["A learned potential took the relaxation's first steps, and DFT finished it. No distortion of lower symmetry was looked for, except any that an order of spins or orbitals brings, so the crystal may be unstable against one.", "The values with spin–orbit coupling rest on a further run, with no atom moved. All the others leave it out. With Pa to Cm we haven't tested the coupling's effect on the formation energy against measurement, and it can differ much between functionals and between programs.", "The hull is built from a list of measured and predicted phases of these elements, in the same method. Most of those were relaxed by a learned potential and then loosely by DFT, which in a few left the potential's cell as it was.", "In our tests the cohesive energies of Th to Cm missed by up to 1 eV per atom.", "Our list of phases has no other structure of this formula, so none was compared.", "Few compounds of Pa have been made, so a missing competing phase is likelier than usual.", "Protactinium has no stable isotope, so this crystal is radioactive.", "Where empty 5f levels set the gap, that in r²SCAN can be far narrower than a hybrid functional's, and we haven't tested it against measurement.", "With spin–orbit coupling a gap in r²SCAN is usually too narrow, so it needn't be nearer the real one than the gap without."], "values": {"formation_energy_eV_per_atom": -2.794, "energy_above_hull_meV_per_atom": 17, "cohesive_energy_eV_per_atom": 5.87, "band_gap_eV": 3.25, "gap_is_direct": false, "least_direct_gap_eV": 3.35, "density_g_per_cm3": 7.04, "volume_Å3_per_atom": 12.4, "magnetic_order": "none", "formation_energy_with_spin_orbit_eV_per_atom": -2.802, "band_gap_with_spin_orbit_eV": 3.11, "least_direct_gap_with_spin_orbit_eV": 3.15, "dimensions_of_bonding": 3, "is_polar": false, "nearest_neighbours_Å": {"Sb–O": 1.98, "Mg–O": 2.08, "Pa–O": 2.2}, "neighbours": {"Mg": "6 O at 2.08 Å [MgO₆ octahedron, angles 83 to 94°]", "Pa": "6 O at 2.20 Å [PaO₆ octahedron]", "Sb": "6 O at 1.98 Å [SbO₆ octahedron]", "O": "1 Sb at 1.98 Å, 1 Mg at 2.08 Å and 1 Pa at 2.20 Å"}, "shortest_distances_of_other_pairs_Å": {"Mg–Sb": 3.0, "Mg–Pa": 3.83, "Pa–Sb": 3.83}, "lowest_mixture_of_other_formulas": [{"formula": "MgPa2O6", "space_group": "C2/c", "share_of_atoms": 0.5, "formation_energy_eV_per_atom": -3.667, "structure_is_from": "our own calculations"}, {"formula": "MgSb2O6", "space_group": "P4_2/mnm", "share_of_atoms": 0.5, "formation_energy_eV_per_atom": -1.954, "structure_is_from": "the Materials Project"}], "energy_above_that_mixture_meV_per_atom": 17}, "structure": {"cell": {"a": 5.189, "c": 9.574}, "sites": [["Mg", "2c", "1/3", "2/3", 0.25], ["Pa", "2b", 0, 0, 0], ["Sb", "2d", "2/3", "1/3", 0.25], ["O", "12i", 0.0142, 0.351, 0.6343]], "relaxed_in": "r²SCAN", "before_relaxation": {"source": "a calculated one from the Alexandria database", "space_group": "P-31c", "cell": {"a": 5.246, "c": 9.634}, "sites": [["Mg", "2c", "1/3", "2/3", 0.25], ["Pa", "2b", 0, 0, 0], ["Sb", "2d", "2/3", "1/3", 0.25], ["O", "12i", 0.0141, 0.3492, 0.6337]]}}, "notes_on_the_results": {"notes": ["Through its 6 O, Mg shares edges with 3 Sb, and corners with 6 Pa. Through its 6 O, Pa shares corners with 6 Mg and 6 Sb. Through its 6 O, Sb shares edges with 3 Mg, and corners with 6 Pa.", "The formation energy is relative to hcp Mg, tetragonal Pa, rhombohedral Sb and O₂ molecules.", "No moments survive from a start with parallel spins.", "The band gap is indirect, from a point near k = (0.25, 0, 0) to Γ. The least direct gap lies at a point near k = (0.21, 0, 0). Here k is in the reciprocal axes of the conventional cell."]}, "run_times": {"relaxation_and_ground_state": ["The learned potential PET-MAD, first guess at the structure, which DFT may not use (18 atoms): 12 s on 4 vCPUs (AMD EPYC).", "r²SCAN single point, 3 runs (18 atoms): from 7 s (32 k-points) to 17 s (196 k-points) on 4 vCPUs, summing to 39 s.", "r²SCAN relaxation (18 atoms, 48 k-points, 5 steps): 14 s on 4 vCPUs (AMD EPYC).", "r²SCAN single point with band energies (18 atoms, 48 k-points, bands at 52 k-points): 4 s on 16 vCPUs (AMD EPYC).", "r²SCAN single point with band energies (18 atoms, 48 k-points, bands at 16 k-points): 12 s on 4 vCPUs (AMD EPYC).", "r²SCAN+SOC single point with band energies, 2 runs (18 atoms, 32 k-points): 8 s (bands at 11 k-points) and 9 s (with a search for the band edges over many further k-points) on 16 vCPUs (AMD EPYC).", "Together these used 11 vCPU-minutes."]}}